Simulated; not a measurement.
{"material": "amorphous Si₀.₇Ge₀.₃O₂ on 4H-SiC", "family": "amorphous insulators on GaN and silicon carbide", "design": {"channel": "4H-SiC", "host": "Si", "guest": "Ge", "share": 0.3, "nitrogen": 0}, "what": "one cell of amorphous Si₀.₇Ge₀.₃O₂", "formula": "Ge12O80Si28", "method": "Quenched from the melt with the learned potential PET-MAD, which also gave the vibrations, and relaxed with its cell in r²SCAN (our DFT code). The gap with vibrations is from one snapshot, so its difference from the gap at rest is noisy. A gap is at Γ. It passes over one filled level for every 20 anions, and up to as many empty ones that are spread over fewer than ten atoms. The optical permittivity is from r²SCAN in VASP.", "check_against_measurements": {"summary": "Barriers for holes were compared with 18 photoemission values from three groups, mostly of simple oxides on GaN. A change of insulator within one group's values was 0.63 eV off, against 1.03 eV for predicting no change, but among the metal oxides alone it was hardly better than predicting no change. Barriers for electrons failed the same check (1.6 eV off, no better than no change), and oxynitrides, the interface's own dipole and the other properties are unchecked.", "properties": {"barrier for holes": {"bar": "missed, with an error in a change of 0.63 eV, where 0.5 was allowed and predicting no change gives 1.03", "least_change_taken_as_resolved": "0.65 eV"}}, "failed": {"barrier for electrons": "an error in a change of 1.63 eV, against a bar of 0.50 and 1.60 for predicting no change"}}, "known_limit": "Against 12 measured cases on GaN and SiC, ten of this method's conduction edges were within about 0.8 eV, as often high as low. MgO's was about 3 eV too low, and that of an oxide of Al and Ti 1.5 eV too high. So a change in the barrier for electrons between insulators was no better than predicting none.", "caveats": ["By our own rule, a cell is partly crystallised if its cations' strongest Bragg peak is over half a perfect crystal's. Glassy ones have 0.15 to 0.4 of it, and some lie between.", "The hybrid's gaps of these glasses can miss those of real films by about 2 eV either way. Silica's is 9.9 eV against a measured 8.9 (Afanas'ev and Stesmans, 2000), and MgO's barriers on GaN are 2.3 eV for holes and 0.1 for electrons, against a measured 1.2 and 2.8 (Supardan and colleagues, 2019)."], "quench_ps": 13.8, "partly_crystallised": false, "density_g_cm3": 2.514, "optical_permittivity_zz": 2.16, "gap_ev": {"r2scan": 5.115, "hse06": 6.338, "dielectric_dependent_pbe0": 9.459, "dielectric_dependent_pbe0_with_vibrations": 8.903}, "cations": {"Ge": {"anions_around": 4.0, "median_bond_angstrom": 1.746}, "Si": {"anions_around": 4.0, "median_bond_angstrom": 1.624}}, "largest_force_left_ev_angstrom": 0.028, "structure_from_learned_potential": {"lattice_angstrom": [[12.463, 0.0, 0.0], [0.0, 12.463, 0.0], [0.0, 0.0, 12.463]], "sites_fractional": [["O", 0.9538, 0.5649, 0.3968], ["O", 0.4132, 0.0845, 0.021], ["O", 0.0819, 0.9122, 0.5045], ["O", 0.5809, 0.7896, 0.5072], ["O", 0.3639, 0.6132, 0.8354], ["Si", 0.894, 0.1975, 0.6966], ["Ge", 0.9868, 0.8503, 0.5878], ["O", 0.9214, 0.4066, 0.0224], ["O", 0.6913, 0.0261, 0.3005], ["O", 0.1056, 0.8128, 0.9172], ["O", 0.1392, 0.676, 0.7499], ["O", 0.8627, 0.91, 0.5594], ["Si", 0.6356, 0.7254, 0.4073], ["O", 0.1633, 0.4342, 0.0787], ["Ge", 0.8468, 0.1389, 0.9325], ["O", 0.9653, 0.7563, 0.104], ["Ge", 0.8272, 0.549, 0.4567], ["O", 0.4995, 0.4835, 0.9768], ["O", 0.1749, 0.4573, 0.2819], ["Si", 0.4542, 0.5538, 0.076], ["Ge", 0.3102, 0.4891, 0.8001], ["O", 0.9026, 0.1977, 0.0467], ["Si", 0.4371, 0.104, 0.7216], ["Si", 0.9842, 0.2976, 0.0551], ["Si", 0.4362, 0.1155, 0.4734], ["O", 0.7407, 0.5817, 0.8207], ["O", 0.8346, 0.5921, 0.0859], ["O", 0.0821, 0.2823, 0.9706], ["Si", 0.6657, 0.6816, 0.795], ["O", 0.7581, 0.3877, 0.1926], ["O", 0.4191, 0.7877, 0.6558], ["O", 0.4003, 0.8146, 0.8677], ["O", 0.8236, 0.0092, 0.9825], ["Si", 0.1515, 0.8178, 0.257], ["O", 0.6086, 0.6768, 0.6775], ["Si", 0.4394, 0.696, 0.9017], ["O", 0.5911, 0.4221, 0.3222], ["O", 0.5539, 0.6312, 0.3719], ["O", 0.0081, 0.5413, 0.1866], ["O", 0.4267, 0.6719, 0.0288], ["Si", 0.3813, 0.2004, 0.2696], ["Si", 0.6763, 0.1224, 0.3871], ["Si", 0.69, 0.133, 0.7684], ["Si", 0.7037, 0.9755, 0.0232], ["O", 0.2559, 0.4998, 0.6734], ["Si", 0.285, 0.0011, 0.3373], ["O", 0.2059, 0.4375, 0.8773], ["O", 0.5197, 0.9562, 0.2003], ["O", 0.8297, 0.5172, 0.5938], ["O", 0.0592, 0.6273, 0.0052], ["Si", 0.6421, 0.9213, 0.2385], ["O", 0.1495, 0.5935, 0.5195], ["Si", 0.1251, 0.7991, 0.7866], ["Si", 0.0798, 0.7562, 0.0321], ["Si", 0.363, 0.8605, 0.7512], ["O", 0.5922, 0.8844, 0.7038], ["O", 0.056, 0.9019, 0.288], ["O", 0.6979, 0.2409, 0.3364], ["O", 0.2627, 0.8795, 0.2938], ["O", 0.928, 0.1673, 0.8204], ["Si", 0.5125, 0.3914, 0.8857], ["Ge", 0.8034, 0.4551, 0.0806], ["O", 0.7593, 0.1058, 0.4849], ["Si", 0.7088, 0.3683, 0.3122], ["O", 0.0233, 0.8519, 0.7226], ["O", 0.9771, 0.7216, 0.5353], ["O", 0.538, 0.5605, 0.175], ["O", 0.6371, 0.0814, 0.0623], ["O", 0.5635, 0.1286, 0.7461], ["O", 0.497, 0.186, 0.2094], ["Si", 0.0889, 0.4395, 0.1847], ["O", 0.7628, 0.2022, 0.6862], ["O", 0.7189, 0.1801, 0.8873], ["O", 0.7485, 0.6646, 0.436], ["Si", 0.7292, 0.4562, 0.8496], ["Ge", 0.907, 0.4364, 0.6787], ["O", 0.7837, 0.4292, 0.3988], ["O", 0.3213, 0.086, 0.2441], ["Ge", 0.511, 0.0758, 0.1226], ["O", 0.5672, 0.6869, 0.8789], ["O", 0.3458, 0.5007, 0.121], ["O", 0.0263, 0.5008, 0.7043], ["O", 0.0246, 0.3241, 0.1787], ["O", 0.4128, 0.3961, 0.8022], ["Si", 0.0646, 0.9798, 0.393], ["Ge", 0.3924, 0.199, 0.9418], ["O", 0.7416, 0.0113, 0.7616], ["Si", 0.5212, 0.529, 0.3013], ["Ge", 0.0545, 0.6542, 0.4371], ["Ge", 0.1367, 0.5708, 0.6574], ["Si", 0.6807, 0.9024, 0.798], ["O", 0.3749, 0.0064, 0.4326], ["O", 0.3641, 0.1682, 0.8082], ["O", 0.7094, 0.8978, 0.1282], ["O", 0.6396, 0.9231, 0.9208], ["Ge", 0.8769, 0.0434, 0.5153], ["O", 0.1637, 0.7914, 0.1282], ["O", 0.4034, 0.9812, 0.7362], ["Si", 0.5481, 0.7839, 0.632], ["O", 0.6478, 0.8152, 0.3131], ["O", 0.4145, 0.139, 0.5986], ["O", 0.9432, 0.1036, 0.6217], ["O", 0.3979, 0.4982, 0.3322], ["O", 0.1723, 0.0503, 0.3815], ["Ge", 0.3085, 0.4405, 0.242], ["O", 0.5621, 0.1086, 0.4468], ["O", 0.8345, 0.4045, 0.7955], ["O", 0.2333, 0.8611, 0.7497], ["O", 0.3911, 0.2132, 0.399], ["Si", 0.9609, 0.6233, 0.0961], ["O", 0.7146, 0.4352, 0.9771], ["O", 0.51, 0.2756, 0.9448], ["Si", 0.189, 0.3576, 0.9772], ["O", 0.2895, 0.2775, 0.9934], ["O", 0.1257, 0.7105, 0.3293], ["O", 0.7429, 0.7877, 0.8021], ["O", 0.9568, 0.0505, 0.4002], ["O", 0.3195, 0.3027, 0.2238], ["O", 0.6161, 0.4075, 0.8084], ["O", 0.9424, 0.306, 0.6433]]}, "structure_after_r2scan": {"lattice_angstrom": [[12.768, -0.255, 0.258], [-0.255, 12.519, 0.232], [0.258, 0.232, 12.154]], "sites_fractional": [["O", 0.9407, 0.5909, 0.3896], ["O", 0.4172, 0.0768, 0.0165], ["O", 0.0856, 0.9255, 0.5008], ["O", 0.5709, 0.784, 0.4959], ["O", 0.3597, 0.6193, 0.8471], ["Si", 0.8924, 0.2154, 0.6759], ["Ge", 0.9968, 0.8596, 0.5956], ["O", 0.9195, 0.397, 0.022], ["O", 0.6878, 0.0204, 0.2909], ["O", 0.1102, 0.8098, 0.9243], ["O", 0.1428, 0.686, 0.7478], ["O", 0.8757, 0.9172, 0.5802], ["Si", 0.6269, 0.7157, 0.4007], ["O", 0.1753, 0.4028, 0.0935], ["Ge", 0.8415, 0.1437, 0.9177], ["O", 0.9882, 0.7364, 0.1283], ["Ge", 0.8183, 0.5552, 0.4545], ["O", 0.473, 0.481, 0.9888], ["O", 0.1737, 0.4116, 0.3004], ["Si", 0.4412, 0.5554, 0.0904], ["Ge", 0.3088, 0.4971, 0.8045], ["O", 0.8918, 0.1903, 0.039], ["Si", 0.4444, 0.1087, 0.717], ["Si", 0.9758, 0.2875, 0.0554], ["Si", 0.4375, 0.1157, 0.4681], ["O", 0.7393, 0.5945, 0.8181], ["O", 0.8591, 0.5787, 0.1057], ["O", 0.0755, 0.276, 0.9706], ["Si", 0.6635, 0.6891, 0.7908], ["O", 0.7576, 0.3766, 0.1989], ["O", 0.4215, 0.7893, 0.6594], ["O", 0.4071, 0.8178, 0.874], ["O", 0.8164, 0.0093, 0.9588], ["Si", 0.1579, 0.8221, 0.2594], ["O", 0.6057, 0.6811, 0.6743], ["Si", 0.4411, 0.6988, 0.9084], ["O", 0.591, 0.4097, 0.3339], ["O", 0.5493, 0.6147, 0.3779], ["O", 0.0265, 0.5143, 0.201], ["O", 0.4315, 0.6757, 0.0402], ["Si", 0.4003, 0.205, 0.2568], ["Si", 0.6745, 0.1071, 0.387], ["Si", 0.6909, 0.1437, 0.7526], ["Si", 0.6983, 0.9747, 0.0061], ["O", 0.2483, 0.5121, 0.6803], ["Si", 0.2822, 0.0116, 0.3334], ["O", 0.2107, 0.4309, 0.8866], ["O", 0.5187, 0.9525, 0.1971], ["O", 0.831, 0.5318, 0.5957], ["O", 0.0805, 0.6185, 0.0195], ["Si", 0.6372, 0.9166, 0.2298], ["O", 0.1267, 0.5802, 0.5239], ["Si", 0.1338, 0.805, 0.7909], ["Si", 0.0952, 0.7477, 0.0435], ["Si", 0.3711, 0.8639, 0.7554], ["O", 0.5962, 0.8891, 0.684], ["O", 0.0619, 0.9015, 0.2829], ["O", 0.6995, 0.2332, 0.3522], ["O", 0.2628, 0.8893, 0.2962], ["O", 0.9232, 0.1775, 0.8011], ["Si", 0.4992, 0.4008, 0.8909], ["Ge", 0.8095, 0.4498, 0.0857], ["O", 0.7515, 0.0737, 0.4834], ["Si", 0.7067, 0.3615, 0.3233], ["O", 0.0398, 0.8641, 0.729], ["O", 0.9846, 0.7302, 0.5498], ["O", 0.5277, 0.5426, 0.1827], ["O", 0.6382, 0.0792, 0.0472], ["O", 0.5672, 0.141, 0.7352], ["O", 0.5122, 0.1857, 0.1936], ["Si", 0.0939, 0.4075, 0.1981], ["O", 0.7646, 0.2171, 0.6655], ["O", 0.7194, 0.1867, 0.8734], ["O", 0.738, 0.664, 0.4319], ["Si", 0.7226, 0.47, 0.8566], ["Ge", 0.9018, 0.4521, 0.6846], ["O", 0.7791, 0.4313, 0.4042], ["O", 0.3339, 0.0932, 0.237], ["Ge", 0.5151, 0.0717, 0.114], ["O", 0.5653, 0.6874, 0.8793], ["O", 0.3277, 0.5251, 0.1495], ["O", 0.014, 0.5164, 0.729], ["O", 0.0139, 0.3031, 0.1823], ["O", 0.4116, 0.4108, 0.7982], ["Si", 0.0648, 0.9854, 0.3822], ["Ge", 0.3882, 0.1925, 0.9406], ["O", 0.7371, 0.0236, 0.7409], ["Si", 0.5165, 0.5094, 0.3136], ["Ge", 0.047, 0.6598, 0.4447], ["Ge", 0.1292, 0.5745, 0.6677], ["Si", 0.6786, 0.9105, 0.7795], ["O", 0.3594, 0.016, 0.4366], ["O", 0.3693, 0.1676, 0.8035], ["O", 0.702, 0.8957, 0.1143], ["O", 0.6328, 0.9263, 0.9052], ["Ge", 0.8772, 0.0426, 0.5101], ["O", 0.1789, 0.7941, 0.1301], ["O", 0.4182, 0.9834, 0.735], ["Si", 0.5462, 0.7847, 0.6259], ["O", 0.6402, 0.8044, 0.2996], ["O", 0.4178, 0.1462, 0.5937], ["O", 0.9412, 0.1324, 0.5917], ["O", 0.3962, 0.4713, 0.3522], ["O", 0.1689, 0.0622, 0.3613], ["Ge", 0.3062, 0.4288, 0.2564], ["O", 0.558, 0.0884, 0.4434], ["O", 0.8197, 0.4123, 0.7987], ["O", 0.245, 0.8665, 0.7568], ["O", 0.411, 0.2171, 0.388], ["Si", 0.9837, 0.6048, 0.1164], ["O", 0.7152, 0.4543, 0.9892], ["O", 0.4964, 0.281, 0.9454], ["Si", 0.1881, 0.3391, 0.981], ["O", 0.2757, 0.2505, 0.9891], ["O", 0.1308, 0.715, 0.3384], ["O", 0.7383, 0.7983, 0.7892], ["O", 0.9544, 0.0434, 0.3878], ["O", 0.3479, 0.3083, 0.2058], ["O", 0.6088, 0.4259, 0.8224], ["O", 0.9418, 0.3315, 0.6345]]}, "run_times": ["r²SCAN and HSE06 on the channel's crystal in our DFT code (8 atoms): 8 s on 16 vCPUs (Intel Xeon).", "melt, quench and vibrations of the glass with PET-MAD, 6 runs (120 atoms): 1,180 to 2,224 s each on 4 vCPUs (AMD EPYC, Intel Xeon).", "r²SCAN relaxation of the glass in our DFT code, 6 runs (120 atoms): 95 to 246 s each on 16 vCPUs (AMD EPYC, Intel Xeon).", "levels of the glass in our DFT code, once with HSE06 and twice with dielectric-dependent PBE0, 6 runs (120 atoms): 286 to 622 s each on 16 vCPUs (AMD EPYC).", "melt and quench of the insulator on the channel with PET-MAD, 10 runs (288 atoms): 823 to 2,573 s each on 16 vCPUs (AMD EPYC, Intel Xeon).", "r²SCAN relaxation of the stack in our DFT code, 10 runs (384 atoms): 162 to 491 s each on 16 vCPUs (AMD EPYC, Intel Xeon)."]}